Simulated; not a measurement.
{"formula": "TaRu2P", "space_group": "Cmcm", "property": "relaxed structure and formation energy", "method": {"name": "r²SCAN", "program": "dft", "known_error": "On compounds other than oxides and halides in our tests, it missed measured formation enthalpies by 0.06 eV per atom and volumes by 1.6% on average. Its competing phases and elements may have used any of our builds. Put on one zero, their energies agreed within 0.13 meV per atom in nine of ten, but about one magnetic run in fifty ended in another state."}, "notes": ["A learned potential took the relaxation's first steps, and DFT finished it. No distortion of lower symmetry was looked for, except any that an order of spins or orbitals brings, so the crystal may be unstable against one.", "The values with spin–orbit coupling rest on a further run, with no atom moved. All the others leave it out.", "The hull is built from a list of measured and predicted phases of these elements, in the same method. Most of those were relaxed by a learned potential and then loosely by DFT, which in a few left the potential's cell as it was.", "In our tests the cohesive energies of 22 transition metals missed by 0.4 eV per atom on average, and a compound carries its elements' errors in proportion.", "The states at the Fermi level are averaged over about 0.1 eV.", "The formation energy is relative to bcc Ta, hcp Ru and black P (measured enthalpies usually start from red P or else from white P, which lies higher)."], "values": {"formation_energy_eV_per_atom": -0.613, "energy_above_hull_meV_per_atom": 54, "cohesive_energy_eV_per_atom": 6.6, "band_gap_eV": 0.0, "states_at_fermi_level_per_eV_per_atom": 0.36, "unenhanced_sommerfeld_coefficient_mJ_per_K2_per_mol_of_atoms": 0.86, "density_g_per_cm3": 12.21, "volume_Å3_per_atom": 14.08, "magnetic_order": "none", "formation_energy_with_spin_orbit_eV_per_atom": -0.611, "band_gap_with_spin_orbit_eV": 0.0, "states_at_fermi_level_with_spin_orbit_per_eV_per_atom": 0.37, "dimensions_of_bonding": 3, "is_polar": false, "nearest_neighbours_Å": {"Ru–P": 2.31, "Ta–P": 2.56}, "neighbours": {"Ta": "3 P (1 at 2.56 and 2 at 2.72 Å), 10 Ru (4 at 2.80, 4 at 2.92 and 2 at 3.09 Å) and 2 Ta at 3.49 Å", "Ru": "3 P (1 at 2.31 and 2 at 2.44 Å), 4 Ru (1 at 2.61, 1 at 2.76 and 2 at 2.79 Å) and 5 Ta (2 at 2.80, 2 at 2.92 and 1 at 3.09 Å)", "P": "6 Ru (2 at 2.31 and 4 at 2.44 Å) and 3 Ta (1 at 2.56 and 2 at 2.72 Å)"}, "lowest_mixture_of_other_formulas": [{"formula": "Ta2Ru5P", "space_group": "Pbam", "share_of_atoms": 0.444, "formation_energy_eV_per_atom": -0.479, "structure_is_by_analogy": true}, {"formula": "TaRuP", "space_group": "Pnma", "share_of_atoms": 0.417, "formation_energy_eV_per_atom": -0.846, "structure_is_from": "the Materials Project"}, {"formula": "Ru3P2", "space_group": "P-3m1", "share_of_atoms": 0.139, "formation_energy_eV_per_atom": -0.557, "structure_is_from": "Alexandria"}], "energy_above_that_mixture_meV_per_atom": 29}, "structure": {"cell": {"a": 3.706, "b": 9.095, "c": 6.683}, "sites": [["Ta", "4c", 0, 0.0561, 0.25], ["Ru", "8f", 0, 0.3599, 0.0433], ["P", "4c", 0, 0.7749, 0.25]], "relaxed_in": "r²SCAN", "before_relaxation": {"source": "a calculated one from the Alexandria database", "space_group": "Cmcm", "cell": {"a": 3.73, "b": 9.159, "c": 6.733}, "sites": [["Ta", "4c", 0, 0.0555, 0.25], ["Ru", "8f", 0, 0.36, 0.0434], ["P", "4c", 0, 0.7748, 0.25]]}}, "notes_on_the_results": {"notes": ["Through its 3 P, Ta shares edges with 2 Ru, and corners with 6 Ta (Ta–P–Ta 86 to 137°) and 14 Ru. Through its 3 P, Ru shares edges with 1 Ta and 3 Ru, and corners with 7 Ta and 9 Ru (Ru–P–Ru 99 to 143°).", "The crystal lies 54 meV per atom above another structure of this formula, one built by analogy with a form of TaNi₂P, in space group Pnma. That structure has a formation energy of −0.668 eV per atom and 14.0 Å³ per atom, and is listed with 16 atoms in its primitive cell. On its own mesh of k-points, that structure's gap is zero in r²SCAN.", "No lower state came from starting with parallel spins."]}, "run_times": {"relaxation_and_ground_state": ["The learned potential PET-MAD, first guess at the structure, which DFT may not use (8 atoms): 13 s on 4 vCPUs (AMD EPYC).", "r²SCAN single point, 5 runs (8 atoms): from 9 s (80 k-points, spin-polarised) to 19 s (288 k-points, spin-polarised, light settings) on 4 vCPUs, summing to 64 s.", "r²SCAN relaxation (8 atoms, 320 k-points, 7 steps): 11 s on 16 vCPUs (AMD EPYC).", "r²SCAN single point with band energies (8 atoms, 432 k-points, bands at 315 k-points): 5 s on 16 vCPUs (AMD EPYC).", "r²SCAN single point with density of states (8 atoms, 240 k-points, 1,920-point k-mesh for the density of states): 8 s on 16 vCPUs (AMD EPYC).", "r²SCAN+SOC single point with density of states (8 atoms, 240 k-points, 1,920-point k-mesh for the density of states): 27 s on 16 vCPUs (AMD EPYC).", "Together these used 19 vCPU-minutes."]}}